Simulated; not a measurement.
{"formula": "Ti6AlBi", "space_group": "Amm2", "property": "magnetic moments under pressure", "method": {"name": "r²SCAN, from cells of slightly less and more volume with the shape and atoms relaxed, at 0 K", "program": "dft", "known_error": "In our tests of r²SCAN on three strongly magnetic metals, the net moment's fall with pressure was within 12% of the measured one in two of them, but three times too small in YFe₂, and in 29 crystals whose d ln m/d ln V was 1 or more, another meta-GGA found no magnetic order in half, and typically differed by a factor of two in the rest."}, "notes": ["The values leave out spin–orbit coupling.", "The remaining notes are on the crystal's structure and ground state.", "r²SCAN can give a metal moments that are too large, or that the real one lacks, and can choose the wrong order."], "caution": "Some of these results are doubtful; see the notes after them.", "structure": {"cell": {"a": 4.723, "b": 6.218, "c": 9.686}, "sites": [["Ti", "2a", 0, 0, 0], ["Ti", "2b", 0.5, 0, 0.2595], ["Ti", "4d", 0, 0.2386, 0.719], ["Ti", "4e", 0.5, 0.2227, 0.5352], ["Al", "2a", 0, 0, 0.458], ["Bi", "2b", 0.5, 0, 0.8011]], "relaxed_in": "r²SCAN", "starting_structure": "a calculated one from the Alexandria database"}, "values": {"log_moment_slope_with_log_volume": 5.25, "hydrostatic_bulk_modulus_GPa": 107}, "ground_state": {"method": "r²SCAN", "program": "dft", "energy_above_hull_meV_per_atom": 33, "magnetic_order": "antiferromagnetic"}, "notes_on_the_results": {"notes": ["With 2% less and more volume (steps of 0.02 in ln V), and the shape and atoms relaxed, in the same magnetic order, the pressure changes by +2.23 and −2.04 GPa, which is a bulk modulus of 107 GPa. Each 1% of volume changes a by 0.27%, b by 0.33% and c by 0.40%.", "The integral of the spin density's size, which is 0.41 μB per atom, changes by −10.64% when squeezed and by +10.35% when stretched, so d ln m/d ln V is 5.25.", "Its elastic constants didn't settle whether the structure is mechanically stable, and these results are for it with its symmetry kept."]}, "run_times": {"this_property": ["r²SCAN relaxation in a fixed cell, 8 runs (16 atoms, 320 k-points, spin-polarised): from 1.7 min to 3.5 min (both of those: 4 steps) on 16 vCPUs (Intel Xeon), summing to 19 min."]}}